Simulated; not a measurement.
{"property": "capture of carriers at a defect's level", "host": "SiGe, ordered as zinc blende (the real alloy is random)", "formula": "SiGe", "space_group": "F-43m", "defect": "N on a site of Si", "symbol": "N_Si", "level": "(0/-1)", "series": ["Capture at the levels of N_Si in SiGe, ordered as zinc blende (the real alloy is random)", "Capture at the (0/-1) level of N_Si in SiGe, ordered as zinc blende (the real alloy is random), alone and with a neighbouring defect", "Capture at the (0/-1) level of defects on a site of Si in SiGe, ordered as zinc blende (the real alloy is random)", "Capture at the (0/-1) level of N on a group-IV site, in several hosts"], "method": "Every value is calculated by DFT, and not measured, in our plane-wave PAW DFT code. Each is under its method's name: the screened hybrid HSE06; DD-r²SCAN, which is r²SCAN with a share of 1/ε∞ = 0.081 of unscreened exact exchange; the middle-range hybrid HISS; or plain r²SCAN, whose gap is too narrow. The cell has 216 sites, on r²SCAN's lattice, with a shifted 2×2×2 k-mesh and smooth cutoffs centred on 480 eV (HSE06 and HISS) and 510 eV (DD-r²SCAN and r²SCAN). The defect's runs and the band edges take large frozen cores for Ge. Each charge's start came from a search of many sites, shapes and spins in r²SCAN and HSE06. HSE06 relaxed those starts. To find two states that a downhill path joins, one charge's structure is then given the other charge and relaxed. Each method relaxed both states at those spins, and followed each along the line through the minima, with closed shells kept unpolarised. Lower electronic states were searched for at both minima's structures, and not at the other points. The points take a looser SCF tolerance than the default, which moved a test's energy by under 0.2 meV. Where the carrier leaves its orbital on the defect, the difference of the two curves is extended as a straight line. Levels have Kumagai and Oba's correction (Phys. Rev. B 89, 195205), and count from that method's own band edges. Cross-sections follow Alkauskas, Yan and Van de Walle (Phys. Rev. B 90, 075202), on each method's anharmonic curves. All take HSE06's electron–phonon coupling with the bands within 26 meV of the edge, uncorrected for the cell's charge, and a point charge's Sommerfeld factor at HSE06's harmonic mean mass. That analysis is by our own code. There is no spin–orbit coupling, dispersion term, vibrational entropy or narrowing of the gap by vibrations.", "lab_check": {"result": "This kind missed most of the marks that were set before it was compared with measurements. Only its levels passed. The figures are HSE06's, mostly for Si, Ge and GaN, and no gate oxide or silicon nitride was checked.", "levels": "Passed in HSE06 and DD-r²SCAN, and missed in the other two. 55 of 57 were found, and missed by 0.13 eV on average (10% of the gap), and by up to 0.67. DD-r²SCAN's missed by 0.13, HISS's by 0.18 and r²SCAN's by 0.28. Differences within a host missed by 0.14 eV, which is 90% of their mean size, though those over 0.2 eV had the right sign in 93% of pairs. The only three in oxides (Ga₂O₃ and ZnO) were all about 0.4 eV too shallow (34 to 71% of their depth). HSE06's gaps of GaN and AlN are 8% too narrow, and the other hybrids' 5 to 16% too wide. Oxides' gaps may be further off.", "relaxation_energies": "Missed. 20 were too large by 0.17 eV on average (53% of the measured mean), as an offset and not a factor, and the other hybrids' were larger still. In GaN about 0.07 eV of that comes from how the measured ones are defined. Changes within a host were good to 28%, and those over 0.1 eV had the right sign in 96% of pairs. Ten phonon energies were 37% too low, largely as they leave out the ions beyond the cell.", "light": "Missed. All 16 energies were too low, by 0.45 eV on average (17%; DD-r²SCAN's missed by 12% and HISS's by 11%) and by up to 1.3 in ZnO, though changes over 0.2 eV within a host all had the right sign. Ten widths in GaN were within 11% on average, but their order was unreliable.", "cross_sections": "Missed badly. 30 of 44 got a value. The 16 that release under three times their relaxation energy were off by a median factor of 10, and by up to 10⁵. The other 14 were off by a median factor of about 6,000, and by up to 10¹⁰ or more, nearly all too low, as were all 7 at attractive centres.", "barriers": "Missed. The cross-sections' own had a value for only 11, which missed by 0.02 eV on average, or as much as their size. Of the 16 classical barriers on the curves, 8 were under 0.1 eV, and the rest were 0.12 to 2.3 eV. So a high barrier or a small cross-section here doesn't show that the real capture is slow."}, "known_error": "A random sample, of 69 levels of 25 defects, was repeated in HSE06 in a cell about twice as large, at one k-point. In gaps over 2 eV the levels moved by 0.3% of the gap on average, the relaxation energies by 1.5% of their mean and the barriers by 5% of theirs. In narrower gaps those were 1.3%, 7% and 27%, the last mostly in a few cases. Cross-sections typically moved under twofold, but at worst by over 10⁵ (in Ge). By the later, fuller set of those repeats, about one in nine distances between the minima, and one in seven Huang–Rhys factors, moved by 10% or more. Searching 26 crossings in all coordinates changed their barriers by about 20% of their mean, and lowered 5 by over 0.1 eV. In a small cell, VASP's HSE06 repeated 172 sums of the two relaxation energies to 0.3% of their mean in the wider gaps, and to 0.5% in the narrower. In one more it ended in another electronic state, and was 55% higher. A barrier that rests on an extended curve is rough. Searching 47 defects again, with three times the random moves, found a state that was over 0.1 eV lower at 5 of their 154 stable charges (3%), all in oxides.", "definitions": "Q is the mass-weighted distance along the straight line from the higher charge's minimum (x = 0) to the lower's (x = 1). A charge's relaxation energy is its energy at the other's structure above its own minimum. Its phonon energy is from the cell's curvature along Q about that minimum, and its Huang–Rhys factor counts the phonons in its relaxation. A barrier on the curves is the least classical energy at which the two states meet, with the carrier at its band's edge. Tunnelling or a crossing off the line can make a real activation energy far lower, and a repulsive centre's field adds to it. Marcus's is (released − λ)²/4λ, for the mean relaxation energy λ, where the two are within twofold. A capture is inverted if it releases more than the final charge's relaxation energy. Light's energies are vertical ones, between the level and that band's edge. They're given where they lie in the gap and both charges keep the carrier on the defect, and don't show that it glows. A width is at half height, for a Gaussian. It takes one vibration along the line for all those in the cell, and so is narrower than they would give wherever soft and stiff ones both take part. A cross-section is for direct capture by many phonons alone, into one final structure, and is the coefficient over √(3kT/m), with the density-of-states mass. It leaves out capture through excited or hydrogen-like states, other vibrations, Auger capture and light, so a real one can be far larger. The carrier is taken to be in its band, though many oxides trap holes by themselves. A host's atom between the sites, with an empty site beside it, has sometimes just swung aside by about 1 Å, with its bonds whole. A small v is a vacancy.", "notes_with_values_in_HSE06_unless_they_name_another_method": ["Some of these results are doubtful; see the notes after them."], "band_gap_eV": {"HSE06": 1.09, "DD-r²SCAN": 1.1, "HISS": 1.35, "r²SCAN": 0.77}, "level_above_valence_band_eV": {"HSE06": 0.87, "DD-r²SCAN": 0.81, "HISS": 1.16, "r²SCAN": 0.59}, "distance_between_the_minima_u½Å": {"HSE06": 0.65, "DD-r²SCAN": 0.64, "HISS": 0.62, "r²SCAN": 0.62}, "longest_move_of_an_atom_Å": {"HSE06": 0.02, "DD-r²SCAN": 0.02, "HISS": 0.02, "r²SCAN": 0.02}, "states": [{"charge": 0, "net_spin_μB": 1, "structure_in_HSE06": "One N lies on a 4-fold site of Si, with 4 Ge at 2.12 Å.", "relaxation_energy_eV": {"HSE06": 0.04, "DD-r²SCAN": 0.04, "HISS": 0.04, "r²SCAN": 0.03}, "phonon_energy_meV": {"HSE06": 26, "DD-r²SCAN": 27, "HISS": 28, "r²SCAN": 27}, "Huang_Rhys_factor": {"HSE06": 1.4, "DD-r²SCAN": 1.3, "HISS": 1.3, "r²SCAN": 1.2}}, {"charge": -1, "net_spin_μB": 0, "structure_in_HSE06": "One N lies on a 4-fold site of Si, with 4 Ge at 2.12 Å.", "relaxation_energy_eV": {"HSE06": 0.04, "DD-r²SCAN": 0.04, "HISS": 0.04, "r²SCAN": 0.03}, "phonon_energy_meV": {"HSE06": 26, "DD-r²SCAN": 27, "HISS": 28, "r²SCAN": 27}, "Huang_Rhys_factor": {"HSE06": 1.3, "DD-r²SCAN": 1.3, "HISS": 1.3, "r²SCAN": 1.2}}], "electron_capture": {"reaction": "N_Si(0) + e⁻ → N_Si(-1)", "centre": "neutral", "energy_released_eV": {"HSE06": 0.22, "DD-r²SCAN": 0.29, "HISS": 0.19, "r²SCAN": 0.18}, "barrier_on_the_curves_eV": {"HSE06": 0.26, "DD-r²SCAN": 0.49, "HISS": 0.17, "r²SCAN": 0.19}, "Marcus's_barrier_eV": {"HSE06": 0.24, "DD-r²SCAN": 0.44, "HISS": 0.16, "r²SCAN": 0.17}, "emitted_light_eV": {"HSE06": 0.18, "DD-r²SCAN": 0.25, "HISS": 0.15, "r²SCAN": 0.15}, "its_width_at_0_K_eV": {"HSE06": 0.07, "DD-r²SCAN": 0.07, "HISS": 0.07, "r²SCAN": 0.07}, "absorbed_light_that_frees_the_carrier_eV": {"HSE06": 0.25, "DD-r²SCAN": 0.32, "HISS": 0.22, "r²SCAN": 0.22}, "doubts_on_the_cross_section": "In HSE06 the capture releases over three times its relaxation energy, where one vibration gives far too little, and other routes usually take over.", "direct_multiphonon_cross_section_at_300_K_cm²": {"HSE06": 5.1e-17, "DD-r²SCAN": 1.6e-18, "HISS": 2.1e-16, "r²SCAN": 1.8e-16}, "its_range_among_the_hybrids_in_decades": 2.1, "in_HSE06": {"coupling_eV_per_u½Å": 0.017, "coupling_taken_at": "N_Si(-1)", "Sommerfeld_factor_at_300_K": 1.0, "coefficient_at_300_K_cm³_per_s": 1e-09, "cross_section_cm²": {"150 K": 1.6e-17, "450 K": 1.3e-16}, "its_activation_energy_near_300_K_eV": 0.05}}, "hole_capture": {"reaction": "N_Si(-1) + h⁺ → N_Si(0)", "centre": "attractive", "energy_released_eV": {"HSE06": 0.87, "DD-r²SCAN": 0.81, "HISS": 1.16, "r²SCAN": 0.59}, "barrier_rests_on_an_extended_curve_in": "r²SCAN", "barrier_on_the_curves_eV": {"HSE06": "over 2.5", "DD-r²SCAN": "over 2.5", "HISS": "over 2.5", "r²SCAN": 2.19}, "Marcus's_barrier_eV": {"HSE06": "over 2.5", "DD-r²SCAN": "over 2.5", "HISS": "over 2.5", "r²SCAN": 2.35}, "emitted_light_eV": {"HSE06": 0.84, "DD-r²SCAN": 0.78, "HISS": 1.13, "r²SCAN": 0.56}, "its_width_at_0_K_eV": {"HSE06": 0.07, "DD-r²SCAN": 0.07, "HISS": 0.08, "r²SCAN": 0.07}, "absorbed_light_that_frees_the_carrier_eV": {"HSE06": 0.91, "DD-r²SCAN": 0.85, "HISS": 1.2, "r²SCAN": 0.62}, "doubts_on_the_cross_section": "In HSE06 the capture releases over three times its relaxation energy, where one vibration gives far too little, and other routes usually take over. The coupling along the line is very weak, as it is where symmetry forbids it, so other vibrations, or a band just past the edge, may carry the capture. An attractive centre often captures much faster through its hydrogen-like states.", "direct_multiphonon_cross_section_at_300_K_cm²": {"HSE06": "under 1e-24", "DD-r²SCAN": "under 1e-24", "HISS": "under 1e-24", "r²SCAN": "under 1e-24"}, "in_HSE06": {"coupling_eV_per_u½Å": 0.0, "coupling_taken_at": "N_Si(0)", "Sommerfeld_factor_at_300_K": 5.4}}, "agreement_between_methods": {"the_level_lies": {"in the gap's upper half": "HSE06, DD-r²SCAN, HISS and r²SCAN"}, "the_lower_barrier_on_the_curves_is": {"the electron's": "HSE06, DD-r²SCAN, HISS and r²SCAN"}, "the_electron's_capture_is": {"inverted": "HSE06, DD-r²SCAN, HISS and r²SCAN"}, "the_hole's_capture_is": {"inverted": "HSE06, DD-r²SCAN, HISS and r²SCAN"}, "range_of_λ_among_the_hybrids_as_percent_of_its_mean": 2}, "atoms_in_HSE06": {"orbital_that_takes_the_carrier": "By Löwdin's projections at x = 0.5 and one k-point, which can make like atoms differ, it has 12% on N1 (mostly s), 10% on Ge2 (mostly p), 10% on Ge3 (mostly p), 10% on Ge1 (mostly p) and 9% on Ge4 (mostly p), and 10% on the half of the atoms that is furthest from the defect.", "bonds_and_near_distances_that_change_most_Å_from_0_to_-1": ["Si5–Ge3 2.439 → 2.424", "Ge2–Si4 2.439 → 2.424", "Ge4–Si1 2.439 → 2.424", "Ge4–Si6 2.439 → 2.424", "Si2–Ge3 2.439 → 2.424", "Ge2–Si3 2.439 → 2.424"], "columns": "atom | place at x = 0, in Å from the defect's middle | move to x = 1, in Å | moments at x = 0 and 1, in μB", "nearest_atoms": ["N1 | 0.00 0.00 0.00 | 0.00 0.00 0.00 | 0.07 0.00", "Ge1 | 1.22 -1.22 1.22 | 0.00 0.00 0.00 | 0.09 0.00", "Ge2 | 1.22 1.22 -1.22 | 0.00 0.00 0.00 | 0.09 0.00", "Ge3 | -1.22 -1.22 -1.22 | 0.00 0.00 0.00 | 0.09 0.00", "Ge4 | -1.22 1.22 1.22 | 0.00 0.00 0.00 | 0.09 0.00", "Si1 | -2.71 -0.01 2.71 | 0.00 0.02 0.00 | 0.02 0.00", "Si2 | 0.01 -2.71 -2.71 | -0.02 0.00 0.00 | 0.02 0.00", "Si3 | 2.71 -0.01 -2.71 | 0.00 0.02 0.00 | 0.02 0.00", "Si4 | 2.71 2.71 0.01 | 0.00 0.00 -0.02 | 0.02 0.00", "Si5 | -2.71 -2.71 0.01 | 0.00 0.00 -0.02 | 0.02 0.00", "Si6 | 0.01 2.71 2.71 | -0.02 0.00 0.00 | 0.02 0.00", "Si7 | -0.01 2.71 -2.71 | 0.02 0.00 0.00 | 0.02 0.00", "Si8 | -2.71 0.01 -2.71 | 0.00 -0.02 0.00 | 0.02 0.00"]}, "curves_in_HSE06": {"columns": "x | Q in u½Å | the cell's energy in eV above its own minimum, of N_Si(0) | of N_Si(-1). Brackets mark a point that the curve leaves out, as one charge's electrons are changing their state there or before it, and a dash one that wasn't obtained.", "points": ["-8.78 | -5.72 | 2.587 | (3.070)", "-6.38 | -4.16 | 1.393 | 1.815", "-4.14 | -2.70 | 0.595 | 0.900", "-1.98 | -1.29 | 0.138 | 0.308", "0.00 | 0.00 | 0.000 | 0.035", "0.50 | 0.33 | 0.009 | 0.009", "1.00 | 0.65 | 0.036 | 0.000", "2.99 | 1.95 | 0.324 | 0.142", "5.08 | 3.31 | 0.942 | 0.604", "7.18 | 4.68 | 1.902 | 1.404", "9.37 | 6.11 | 3.268 | 2.604"]}, "host_crystal": {"primitive_cell_Å": ["2.7734 -2.7734 0.0000", "-2.7734 0.0000 -2.7734", "2.7734 2.7734 0.0000"], "supercell_matrix": [[3, 6, 3], [3, 0, 3], [3, 0, -3]], "nearest_image_Å": 16.6, "means_over_directions_in_HSE06": {"optical_permittivity": 12.37, "static_permittivity": 12.4}, "masses_of_one_band_and_valley_in_HSE06": {"electron": {"density_of_states": 0.33, "harmonic_mean": 0.26}, "hole": {"density_of_states": 0.46, "harmonic_mean": 0.16}}}, "notes_on_the_results": {"notes_with_values_in_HSE06_unless_they_name_another_method": ["This N_Si(-1) lies 0.05 eV above the lowest that was found at that charge. The level between the two charges' lowest states is at 0.82 eV from the valence band's edge.", "The search for starts, in HSE06 or r²SCAN, met a state well under its own lowest N_Si(-1), at this charge or another, in which the host had rearranged further or another defect had formed. That state wasn't taken as a start.", "When the lowest N_Si(-1) was given a hole, it relaxed to a state 0.09 eV above the lowest N_Si(0)."]}, "run_times": ["HSE06 relaxation and search for lower electronic states in our DFT code (216 atoms): 56 s on one H100.", "HSE06 relaxation and search for lower electronic states in our DFT code, 3 runs (216 atoms): 39 to 62 s each on one H200.", "HSE06 in our DFT code: both charges' relaxations, the points of both curves, and the searches for lower electronic states (216 atoms): 419 s on one H200.", "HSE06 relaxation of the perfect supercell, and band edges in the primitive cell, in our DFT code (216 atoms): 21 s on one H200.", "HSE06 electron–phonon couplings with the band edges in our DFT code (216 atoms): 477 s on one H200.", "DD-r²SCAN in our DFT code: both charges' relaxations, the points of both curves, and the searches for lower electronic states (216 atoms): 569 s on one H200.", "DD-r²SCAN relaxation of the perfect supercell, and band edges in the primitive cell, in our DFT code (216 atoms): 23 s on one H200.", "HISS in our DFT code: both charges' relaxations, the points of both curves, and the searches for lower electronic states (216 atoms): 420 s on one H200.", "HISS relaxation of the perfect supercell, and band edges in the primitive cell, in our DFT code (216 atoms): 36 s on one H200.", "r²SCAN in our DFT code: both charges' relaxations, the points of both curves, and the searches for lower electronic states (216 atoms): 3,434 s on 32 vCPUs (Intel Xeon).", "r²SCAN relaxation of the perfect supercell, and band edges in the primitive cell, in our DFT code (216 atoms): 63 s on 32 vCPUs (AMD EPYC)."]}